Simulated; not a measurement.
{"formula": "La2Ni5Ga4", "space_group": "Fmmm", "property": "magnetic ground state among collinear orders", "method": {"name": "r²SCAN", "program": "dft", "known_error": "On metals of V to Ni other than oxides and halides in our tests, it told rightly whether a magnet has a net moment or is an antiferromagnet in 82 of 96, made strong magnets' net moments 14% too large on average, and gave moments to 13 of 22 that have no magnetic order. Its competing phases and elements may have used any of our builds. Put on one zero, their energies agreed within 0.13 meV per atom in nine of ten, but about one magnetic run in fifty ended in another state."}, "notes": ["The moments are spins alone, and a site's is that within a sphere whose radius is about 0.4 of its atom's shortest bond.", "A label such as Ni1 counts that element's sites, in the structure's order.", "The polarisation is averaged over about 0.1 eV.", "Moments that are too large can reverse the polarisation's sign, as they do in iron.", "In our tests r²SCAN made most magnetic metals' net moments too large, a few by over half. A weak moment can be several times too large, and even a large one may not be real."], "caution": "Some of these results are doubtful; see the notes after them.", "values": {"magnetic_order": "ferromagnetic", "kind_of_order_is_decided_in_this_method": false, "net_moment_μB_per_formula_unit": 0.52, "magnetisation_T": 0.033, "site_moments_μB": {"Ni1": 0.26, "Ni2": 0.19}, "spin_polarisation_at_fermi_level_percent": 11, "list_of_orders": [{"order": "parallel spins", "energy_meV_per_magnetic_atom": 0}, {"order": "spins opposed in all of the Ni2–Ni2 pairs at 7.21 Å", "energy_meV_per_magnetic_atom": 0.6}, {"order": "no moments", "energy_meV_per_magnetic_atom": 6.0}]}, "structure": {"cell": {"a": 5.416, "b": 9.463, "c": 14.42}, "sites": [["La", "8i", 0, 0, 0.363], ["Ni", "4a", 0, 0, 0], ["Ni", "8e", 0.25, 0.25, 0], ["Ni", "8f", 0.25, 0.25, 0.25], ["Ga", "16m", 0, 0.1619, 0.1267]], "relaxed_in": "r²SCAN", "starting_structure": "a calculated one from the Alexandria database"}, "ground_state": {"method": "r²SCAN", "program": "dft", "energy_above_hull_meV_per_atom": 39}, "notes_on_the_results": {"notes": ["By their coarse meshes of k-points, the list's energies can be several meV off.", "The magnetic order is undecided, since the lowest states are too close to rank with confidence. One of them has opposed spins and no net moment, and the values are for another. DFT often gives a metal weak moments that the real one lacks, so this one's may not be real.", "No state is clearly lower than this one, of those found from ten collinear starts. The list's distances and energies, per magnetic atom, are from rougher runs with fewer k-points, on the structure relaxed from parallel spins. With the full k-points, and relaxed only where that promised a gain, the best other state lies 0.1 meV per magnetic atom lower. That is so slight that parallel spins are shown by convention. The atoms that count as magnetic here are 3/5 of the Ni."]}}